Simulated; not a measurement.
{"formula": "FeCoP4", "space_group": "P2/m", "property": "magnetic ground state among collinear orders", "method": {"name": "r²SCAN", "program": "dft", "known_error": "On metals of V to Ni other than oxides and halides in our tests, it told rightly whether a magnet has a net moment or is an antiferromagnet in 82 of 96, made strong magnets' net moments 14% too large on average, and gave moments to 13 of 22 that have no magnetic order. Its competing phases and elements may have used one too. Put on one zero, their energies agreed within 0.13 meV per atom in nine of ten, but about one magnetic run in fifty ended in another state."}, "notes": ["The moments are spins alone, and a site's is that within a sphere whose radius is about 0.4 of its atom's shortest bond.", "r²SCAN puts the magnetic metals Cr, Fe and Co too low in energy beside many of their compounds, so one that has been made can seem unstable, most of all where that element is among its competing phases.", "Plain r²SCAN's moments in the antiferromagnetic metals that we tested were about right where the measured ones are large, but 1 to 2 μB too high where those are about 2 μB or less. Plain r²SCAN also gives moments, small or large, to many metals that have no magnetic order."], "caution": "Some of these results are doubtful; see the notes after them.", "values": {"magnetic_order": "antiferromagnetic", "kind_of_order_is_decided_in_this_method": false, "net_moment_μB_per_formula_unit": 0.0, "site_moments_μB": {"Fe": [0.61, -0.61], "Co": [0.56, -0.56]}, "list_of_orders": [{"order": "the ground state's order (spins opposed in none of the Fe–Fe pairs at 2.81 Å, half of the Co–Fe pairs at 3.97 Å, none of the Fe–Fe pairs at 4.88 Å, none of the Co–Co pairs at 4.88 Å, all of the Fe–Fe pairs at 5.60 Å and none at 5.63 Å)", "energy_meV_per_magnetic_atom": -0.7}, {"order": "parallel spins", "energy_meV_per_magnetic_atom": 0}, {"order": "spins opposed in none of the Fe–Fe pairs at 2.81 Å, half of the Co–Fe pairs at 3.97 Å, none of the Fe–Fe pairs at 4.88 Å, all of the Co–Co pairs at 4.88 Å, all of the Fe–Fe pairs at 5.60 Å and none at 5.63 Å", "energy_meV_per_magnetic_atom": 0.5}, {"order": "Co opposed to Fe (spins opposed in none of the Fe–Fe pairs at 2.81 Å, all of the Co–Fe pairs at 3.97 Å, none of the Fe–Fe pairs at 4.88 Å, none of the Co–Co pairs at 4.88 Å, none of the Fe–Fe pairs at 5.60 Å and none at 5.63 Å)", "energy_meV_per_magnetic_atom": 1.5}, {"order": "spins opposed in all of the Fe–Fe pairs at 2.81 Å, none at 4.88 Å, none at 5.60 Å and 2/3 at 5.63 Å (0.4 μB on Fe and no moment on Co)", "energy_meV_per_magnetic_atom": 31}]}, "structure": {"cell": {"a": 4.882, "b": 2.81, "c": 5.605, "beta": 89.94}, "sites": [["Fe", "1a", 0, 0, 0], ["Co", "1h", 0.5, 0.5, 0.5], ["P", "2m", 0.1711, 0, 0.6324], ["P", "2n", 0.3248, 0.5, 0.1267]], "relaxed_in": "r²SCAN", "starting_structure": "a guess, made by putting other elements into another crystal's structure, and relaxing or resizing it with learned potentials"}, "ground_state": {"method": "r²SCAN", "program": "dft", "energy_above_hull_meV_per_atom": 33}, "notes_on_the_results": {"notes": ["By their coarse meshes of k-points, the list's energies can be several meV off.", "The magnetic order is undecided, since the lowest states are too close to rank with confidence. One of them has a net moment of 1.0 μB per formula unit, and the values are for another. Spins are parallel out to 2.81 Å, and opposed in half of the Co–Fe pairs at 3.97 Å and in none of the Co–Co pairs at 4.88 Å. The spins form (001) layers 2.8 Å apart, two up and two down.", "This is the lowest state found from 21 collinear starts. The list's distances and energies, per Fe or Co atom, are from rougher runs with fewer k-points, on the structure relaxed from parallel spins. With the full k-points, and relaxed only where that promised a gain, this state lies 0.7 meV per Fe or Co atom below parallel spins. Relaxing this order promised next to no gain, so its structure is the one to which the parallel start relaxed. The list leaves out further states, from +1.0 up."]}}